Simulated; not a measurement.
{"formula": "Sr3ScIn4", "space_group": "P4/mmm", "property": "Bader charges", "method": {"name": "r²SCAN, with Bader's analysis of the density", "program": "our DFT code", "known_error": "In our tests on over 100 crystals, our DFT code's and VASP's mean charges of an element differed by 0.01 e in the median, and by about 0.3 e at most, in perchlorates, where our DFT code's match a calculation with all the electrons."}, "notes": ["A Bader charge is not an oxidation state: in a salt it's usually smaller, and in an alloy it also counts how the atoms share the space.", "Our own script averages the atoms' charges, and gives any maximum of the density on a bond between two like atoms of a non-metal or metalloid to those atoms.", "Electrons between the atoms, as in an electride, count as an atom's unless the density has a maximum there."], "values": {"mean_charges_e": {"Sr": 1.26, "Sc": 1.37, "In": -1.29}, "mean_basin_volumes_Å3": {"Sr": 21.5, "Sc": 14.4, "In": 40.6}}, "structure": {"cell": {"a": 3.831, "c": 16.453}, "sites": [["Sr", "1a", 0, 0, 0], ["Sr", "2g", 0, 0, 0.2675], ["Sc", "1b", 0, 0, 0.5], ["In", "2h", 0.5, 0.5, 0.1346], ["In", "2h", 0.5, 0.5, 0.4044]], "relaxed_in": "r²SCAN", "starting_structure": "a calculated one from the Alexandria database"}, "ground_state": {"method": "r²SCAN", "program": "our DFT code", "energy_above_hull_meV_per_atom": 45, "magnetic_order": "none"}, "run_times": {"this_property": ["Our DFT code, r²SCAN single point with Bader charges (8 atoms, 507 k-points): 18 s on 4 vCPUs (AMD EPYC)."]}}